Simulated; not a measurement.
{"formula": "KSnVO5", "space_group": "C2/c", "property": "refractive index and optical absorption", "method": {"name": "r²SCAN by independent particles, moved to HSE06's gap, without excitons, local fields, phonons or spin–orbit coupling", "program": "dft", "known_error": "In our tests on 54 crystals with direct gaps over 1.2 eV, it missed the refractive index measured below the gap by 3% on average, while Abbe numbers were about a quarter too high, and absorption near the edge was often only half the measured."}, "notes": ["The onsets share the error of HSE06's gap. In our tests on 25 oxides of early transition metals to which it gave 2 to 4 eV, HSE06 missed the measured gap, mostly an edge of absorption, by 0.4 eV on average, and was usually too wide.", "Coordinates of k are in the reciprocal axes of the conventional cell.", "The remaining notes are on the crystal's structure and ground state.", "In a chromate or an alkali metal's vanadate, the gap in r²SCAN can be too wide, as four were by 15 to 23% in our tests."], "structure": {"cell": {"a": 7.108, "b": 9.517, "c": 7.363, "beta": 114.14}, "sites": [["K", "4e", 0, 0.3352, 0.25], ["Sn", "4a", 0, 0, 0], ["V", "4e", 0, 0.6872, 0.25], ["O", "4e", 0, 0.0691, 0.25], ["O", "8f", 0.0907, 0.2047, 0.6169], ["O", "8f", 0.1917, 0.4204, 0.9053]], "relaxed_in": "r²SCAN", "starting_structure": "a calculated one from the Alexandria database"}, "values": {"refractive_index_at_long_wavelengths": 1.93, "electronic_permittivity": 3.73, "refractive_index_at_589_nm": 1.98, "refractive_index_at_589_nm_by_polarisation": {"at 23° from a": 1.94, "at 47° from c": 1.98, "along b": 2.03}, "birefringence_at_long_wavelengths": 0.08, "birefringence_at_589_nm": 0.091, "abbe_number": 25, "onset_of_direct_absorption_at_1_per_μm_eV": 4.39, "onset_above_band_gap_eV": 0.59, "onset_of_direct_absorption_at_10_per_μm_eV": 4.8, "direct_absorption_at_589_nm_per_μm": 0, "efficiency_of_an_ideal_solar_cell_0.5_μm_thick_by_direct_absorption_percent": 0.0}, "ground_state": {"method": "r²SCAN", "program": "dft", "energy_above_hull_meV_per_atom": 33, "magnetic_order": "none"}, "notes_on_the_results": {"notes": ["Every transition is moved up by 1.14 eV, which makes the least direct gap 3.84 eV, as in HSE06. The band gap in HSE06 is 3.81 eV, and without phonons nothing is absorbed between the two.", "The transition across r²SCAN's least direct gap, at the zone-boundary point k = (0, 1, 0), is forbidden or nearly so: its Kane energy 2|p|²/m is under 0.01 eV. The first transition at that point whose mean Kane energy is 1 eV or more lies 1.75 eV higher.", "Direct absorption that is under 1 per μm, but can still matter in a thick piece, begins at the least direct gap of 3.84 eV.", "Some polarisation reaches 1 per μm at 4.33 eV, and at 4.51 eV all of them do, a spread of 0.18 eV. The first polarisation lies at 26° from c and the last along b, 90° apart.", "Up to 11 eV, the mean ε₂, smoothed by 0.1 eV, has peaks of 4.5 at 5.7 eV, 5.3 at 7.6 eV and 4.4 at 8.6 eV."]}, "run_times": {"this_property": ["HSE06 single point with band energies (16 atoms, 45 k-points, bands at 6 k-points): 23 s on 16 vCPUs (Intel Xeon).", "r²SCAN single point with independent-particle optics (16 atoms, 84 k-points, 125 bands, k·p interpolation between the k-points): 63 s on 4 vCPUs (Intel Xeon).", "r²SCAN single point with independent-particle optics (16 atoms, 84 k-points, 1 k-point for the optics, 36 empty bands): 38 s on 4 vCPUs (Intel Xeon).", "Together these used 13 vCPU-minutes."]}}